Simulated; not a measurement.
{"formula": "Li2CeUS4", "space_group": "P2/m", "property": "magnetic ground state among collinear orders", "method": {"name": "r²SCAN", "program": "dft", "known_error": "On compounds of Ce, Yb and the actinides in our tests, it told rightly whether a magnet has a net moment or is an antiferromagnet in 29 of 41, and gave moments to 30 of 43 that have no magnetic order. Its competing phases and elements may have used any of our builds. Put on one zero, their energies agreed within 0.13 meV per atom in nine of ten, but about one magnetic run in fifty ended in another state."}, "notes": ["The moments are spins alone, and a site's is that within a sphere whose radius is about 0.4 of its atom's shortest bond.", "The values with spin–orbit coupling rest on a further run, with no atom moved and the spins started along c. All the others leave it out. A small change in Ce's spin doesn't show that the coupling matters little.", "The polarisation is averaged over about 0.1 eV.", "r²SCAN leaves the 4f electron of trivalent Ce at the Fermi level, which can make an insulator a metal. A partly filled 4f shell has several states in r²SCAN, and a calculation can end in one that is up to 0.1 eV per atom above the lowest.", "A partly filled 5f shell has several states in r²SCAN, and a calculation can end in one that is up to 0.1 eV per atom above the lowest, with another gap and another ranking of the magnetic orders.", "The moments on uranium are the spins alone, without the orbital moment, which opposes the spin and is usually as large or larger. The real moments on uranium, and their order, may be quite different, or they may vanish.", "r²SCAN can give a metal moments that are too large, or that the real one lacks, and can choose the wrong order.", "The moment on Ce is the spin alone, without the orbital moment, which opposes the spin and is usually larger."], "caution": "Some of these results are doubtful; see the notes after them.", "structure": {"cell": {"a": 6.639, "b": 4.044, "c": 7.035, "beta": 110.73}, "sites": [["Li", "1a", 0, 0, 0], ["Li", "1f", 0, 0.5, 0.5], ["Ce", "1e", 0.5, 0.5, 0], ["U", "1g", 0.5, 0, 0.5], ["S", "2m", 0.2432, 0, 0.742], ["S", "2n", 0.2446, 0.5, 0.2522]], "relaxed_in": "r²SCAN", "starting_structure": "a calculated one from the Alexandria database"}, "values": {"magnetic_order": "ferromagnetic", "kind_of_order_is_decided_in_this_method": false, "net_moment_μB_per_formula_unit": 4.0, "magnetisation_T": 0.26, "site_moments_μB": {"Ce": 1.05, "U": 2.49}, "spin_polarisation_at_fermi_level_percent": 100, "whole_band_gap_of_the_insulating_spin_eV": 2.87, "with_spin_orbit": {"sizes_of_spin_moments_μB": {"Ce": 1.04, "U": 2.35}, "net_spin_moment_μB_per_formula_unit": 3.88}, "without_it_on_the_same_k_points": {"sizes_of_spin_moments_μB": {"Ce": 1.05, "U": 2.49}, "net_spin_moment_μB_per_formula_unit": 4.0}, "list_of_orders_from_another_structure_or_filling": [{"order": "spins opposed in all of the U–U pairs at 4.04 Å, none at 6.65 Å, all at 6.99 Å and half of the Ce–U pairs at 4.04 Å", "energy_meV_per_magnetic_atom": -73}, {"order": "spins opposed in none of the U–U pairs at 4.04 Å, all at 6.65 Å, all at 6.99 Å and half of the Ce–U pairs at 4.04 Å", "energy_meV_per_magnetic_atom": -51}, {"order": "spins opposed in all of the U–U pairs at 4.04 Å, all at 6.65 Å, all at 6.99 Å and half of the Ce–U pairs at 4.04 Å", "energy_meV_per_magnetic_atom": -19.8}, {"order": "parallel spins", "energy_meV_per_magnetic_atom": 0}, {"order": "Ce opposed to U (spins opposed in none of the U–U pairs at 4.04 Å, none at 6.65 Å, none at 6.99 Å and all of the Ce–U pairs at 4.04 Å)", "energy_meV_per_magnetic_atom": 19.8}]}, "ground_state": {"method": "r²SCAN", "program": "dft", "energy_above_hull_meV_per_atom": 45}, "notes_on_the_results": {"notes": ["By their coarse meshes of k-points, the list's energies can be several meV off.", "The runs in the list of orders had another structure, spin state or filling of the orbitals than the ground state, so their energies don't measure the coupling of its spins.", "The magnetic order is undecided, since an order that lay near or below parallel spins in rougher runs has no final run on this structure. The values are for the lowest that has one.", "This is the lowest state found from 11 collinear starts. The list's distances and energies, per Ce or U atom, are from rougher runs with fewer k-points, on the structure to which parallel spins first relaxed. With the full k-points, the best other state, with Ce opposed to U, lies 16.5 meV per Ce or U atom higher. The list leaves out further states, from −13.6 up.", "Parallel spins gain 43 meV per Ce or U atom by a distortion that changes the crystal's symmetry, to which an opposed order led. Much of that gain may come from another filling of the f orbitals, and not from the atoms' moves.", "Another order, which lay 19.8 meV per Ce or U atom below parallel spins in the rougher runs, has no final run on this state's structure. So their lead may be smaller.", "The list's differences are far larger than the final runs', so its states probably have other fillings of the orbitals, and those differences aren't couplings of the spins.", "It is a half-metal, with its gap in the minority spin. r²SCAN puts the filled 5f levels of uranium too high and the empty ones too low, which can close a gap, and then makes its magnetic order and spin polarisation unreliable.", "Spin–orbit coupling takes the ground state's density of states at the Fermi level from 0.08 to 0.11 per eV per atom."]}}